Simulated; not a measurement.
{"formula": "HfNiRhCu", "space_group": "Pmmm", "property": "orbital make-up of the electronic states", "method": {"name": "r²SCAN, with Löwdin's projections of the states", "program": "our DFT code", "known_error": "In our tests on 61 crystals, our DFT code and VASP agreed within 0.05 eV on a centre and 1 point on a share nine times in ten, but another choice of orbitals often changes a share by 10 to 60% of itself, and typically moves a centre by 0.1 eV, or by 0.3 for an early metal's d and 0.7 for a metal's p."}, "notes": ["Our DFT code projects the states on free atoms' orbitals, made orthogonal by Löwdin's method, and our own script averages over energy, so counts and shares are approximate.", "A shell's centre is the mean energy of the middle 80% of its filled states, over all its element's atoms, and its marks are the means around their 10% and 90% points. Its count includes its share of the bonds, so a formally empty shell has one too.", "Energies are from the Fermi level, and states are counted down to −12 eV, or −17 for Hf 5d. A shell may have gaps between its marks, so its centre is a mean and needn't be a level. Weight in a distant band can pull a mark far out, and the centre too.", "Densities of states are of both spins, and are converged to about 5%, except beside narrow peaks and in dips. Those at the Fermi level are averaged over about 0.1 eV, so beside a steep edge they take in its tail.", "These states are calculated without spin–orbit coupling, which would split Hf 5d."], "caution": "Some of these results are doubtful; see the notes after them.", "structure": {"cell": {"a": 3.6, "b": 3.882, "c": 3.951}, "sites": [["Hf", "1a", 0, 0, 0], ["Ni", "1d", 0.5, 0, 0.5], ["Rh", "1f", 0.5, 0.5, 0], ["Cu", "1g", 0, 0.5, 0.5]], "relaxed_in": "r²SCAN", "starting_structure": "a calculated one from the Alexandria database"}, "values": {"filled_shells": {"Hf 5d": {"electrons_per_atom": 3.1, "centre_eV": -3.9, "lower_mark_eV": -5.9, "upper_mark_eV": -1.7}, "Ni 3d": {"electrons_per_atom": 8.9, "centre_eV": -2.42, "lower_mark_eV": -4.1, "upper_mark_eV": -1.5}, "Rh 4d": {"electrons_per_atom": 8.4, "centre_eV": -3.54, "lower_mark_eV": -5.4, "upper_mark_eV": -1.6}, "Cu 3d": {"electrons_per_atom": 9.7, "centre_eV": -3.85, "lower_mark_eV": -5.0, "upper_mark_eV": -2.4}}, "states_at_the_fermi_level_per_eV_per_atom": 0.23, "mean_states_per_eV_per_atom_in_ranges_from_the_fermi_level": {"−1.5 to 0 eV": 0.42, "−0.3 to 0 eV": 0.094, "0 to 0.3 eV": 0.47, "0 to 1.5 eV": 0.82}, "shares_at_the_fermi_level_percent": {"Hf 5d": 22, "Ni 3d": 20, "Cu 3d": 8, "Rh 4d": 5, "the rest": 45}, "states_at_the_fermi_level_per_eV_per_atom_of_its_element": {"Hf 5d": 0.21, "Ni 3d": 0.18, "Rh 4d": 0.048, "Cu 3d": 0.076}}, "ground_state": {"method": "r²SCAN", "program": "our DFT code", "energy_above_hull_meV_per_atom": 8, "magnetic_order": "none"}, "notes_on_the_results": {"notes": ["Within 1.5 eV of the Fermi level the density of states, per eV and atom and averaged over about 0.1 eV, is highest (1.81) at −1.45 eV. Within 1.5 eV of the Fermi level it is lowest (0.045) at −0.35 eV.", "The rest of the states lies in shells that aren't named, such as most elements' outer s, or in no orbital, as between the atoms. At the Fermi level it is so large that the named shells are a poor description. Most metals' empty p shells aren't projected on, so their neighbours' counts and shares take in part of that weight."]}, "run_times": {"this_property": ["Our DFT code, r²SCAN single point with density of states (4 atoms, 810 k-points, 5,202-point k-mesh for the density of states): 40 s on 4 vCPUs (AMD EPYC)."]}}